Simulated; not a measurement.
{"formula": "C2H12GaN2O11P3", "space_group": "Cc", "property": "band gap under pressure", "method": {"name": "r²SCAN+rVV10, from cells of slightly less and more volume with the shape and atoms relaxed, at 0 K", "program": "dft", "known_error": "In our tests of r²SCAN on nine mostly stiff crystals without moments, the gap's dE/d ln V was on average 1.0 eV from the measured one and its dE/dP 7 meV per GPa, though a soft crystal's error per GPa can be many times that."}, "notes": ["Its molecules, chains or layers are only weakly bound to one another, so the modulus, and any slope per GPa, is rough.", "The remaining notes are on the crystal's structure and ground state.", "The gap in r²SCAN+rVV10 is typically 20 to 30% too narrow, by our tests."], "values": {"gap_slope_with_pressure_meV_per_GPa": 125, "gap_slope_with_log_volume_eV": -5.26, "least_direct_gap_slope_with_log_volume_eV": -5.35, "hydrostatic_bulk_modulus_GPa": 42.0}, "structure": {"cell": {"a": 8.516, "b": 14.814, "c": 9.289, "beta": 107.51}, "sites": [["N", "4a", 0, 0.1635, 0], ["N", "4a", 0.1736, 0.253, 0.7047], ["H", "4a", 0.0263, 0.1991, 0.3648], ["H", "4a", 0.0233, 0.2114, 0.0857], ["H", "4a", 0.0855, 0.1125, 0.0364], ["H", "4a", 0.1208, 0.3154, 0.6739], ["H", "4a", 0.113, 0.2064, 0.6242], ["H", "4a", 0.1459, 0.0238, 0.3104], ["H", "4a", 0.2198, 0.284, 0.9341], ["H", "4a", 0.2553, 0.1692, 0.8942], ["H", "4a", 0.2933, 0.2563, 0.7011], ["H", "4a", 0.3853, 0.3631, 0.4906], ["H", "4a", 0.4193, 0.2383, 0.332], ["H", "4a", 0.4492, 0.348, 0.2668], ["Ga", "4a", 0.1699, 0.4907, 0.5605], ["C", "4a", 0.1732, 0.2271, 0.8589], ["C", "4a", 0.4997, 0.2976, 0.3538], ["P", "4a", 0.0737, 0.3663, 0.275], ["P", "4a", 0.4128, 0.0347, 0.2385], ["P", "4a", 0.436, 0.4389, 0.8865], ["O", "4a", 0.0175, 0.2696, 0.2386], ["O", "4a", 0.032, 0.4414, 0.8922], ["O", "4a", 0.0788, -0.002, 0.3767], ["O", "4a", 0.1605, 0.3768, 0.4442], ["O", "4a", 0.1805, 0.4017, 0.1828], ["O", "4a", 0.2395, 0.0659, 0.2155], ["O", "4a", 0.3161, 0.4221, 0.7312], ["O", "4a", 0.3691, 0.4759, 1.0071], ["O", "4a", 0.4067, 0.0757, 0.7333], ["O", "4a", 0.4809, 0.0643, 0.1114], ["O", "4a", 0.5145, 0.3436, 0.9457]], "relaxed_in": "r²SCAN+rVV10", "starting_structure": "a measured one from the Crystallography Open Database"}, "ground_state": {"method": "r²SCAN+rVV10", "program": "dft", "energy_above_hull_meV_per_atom": 28, "band_gap_eV": 5.71, "magnetic_order": "none"}, "notes_on_the_results": {"notes": ["With 2% less and more volume (steps of 0.02 in ln V), and the shape and atoms relaxed, the pressure changes by +0.87 and −0.81 GPa, which is a bulk modulus of 42.0 GPa. Each 1% of volume changes a by 0.44%, b by 0.30% and c by 0.11%, and the angles too.", "The r²SCAN+rVV10 gap changes by +100 meV when squeezed and by −110 meV when stretched, so dE/d ln V is −5.26 eV and dE/dP is 125.1 meV per GPa.", "The least direct gap changes by +105 meV when squeezed and by −109 meV when stretched, so its dE/d ln V is −5.35 eV and its dE/dP is 127.4 meV per GPa."]}, "run_times": {"this_property": ["r²SCAN+rVV10 relaxation in a fixed cell, 9 runs (62 atoms, 80 k-points): from 38 s (1 step) to 3.4 min (8 steps) on 16 vCPUs (AMD EPYC), summing to 16 min.", "r²SCAN+rVV10 single point with band energies, 3 runs (62 atoms, 3×3×3 k-mesh): from 20 s (bands at 42 k-points) to 28 s (bands at 30 k-points) on 16 vCPUs (AMD EPYC), summing to 76 s.", "Together these used 4.7 vCPU-hours."]}}